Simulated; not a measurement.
{"formula": "CeNiBr6", "space_group": "P-31m", "property": "effective masses", "method": {"name": "r²SCAN+U+rVV10 without spin–orbit coupling or phonons, as the bare bands' conductivity masses, averaged over each edge's carriers at 300 K", "program": "The DFT code and BoltzTraP2 26.3.1", "known_error": "We have no test on magnets or on bands as narrow as its electrons', whose masses depend strongly on the functional and the U, and whose real carriers often hop as small polarons."}, "notes": ["A carrier's mass is the harmonic mean over directions.", "The distance to the next band is the least at one k-point, among the states within 0.1 eV of the edge.", "The masses are averaged over magnetic domains.", "The moments are held in their order, which a real crystal may have lost at 300 K. Another order, even of nearly the same energy, can halve or double a heavy mass.", "Values are capped at 50 mₑ. A heavier mass is only rough, and the interpolation's noise can make it far too light.", "These masses can depend strongly on the U, and with the same U two codes differed by a quarter in one of our tests. Real carriers in such a crystal may hop as small polarons, which are left out.", "The remaining notes are on the crystal's structure and ground state.", "r²SCAN leaves the 4f electron of trivalent Ce at the Fermi level, which can make an insulator a metal. A partly filled 4f shell has several states in r²SCAN, and a calculation can end in one that is up to 0.1 eV per atom above the lowest.", "In our tests on five chlorides and bromides, the gap in r²SCAN with a U was up to 1.5 eV too narrow.", "r²SCAN+U+rVV10 can choose the wrong magnetic order, or give one to a crystal that really has none."], "caution": "Some of these results are doubtful; see the notes after them.", "structure": {"cell": {"a": 6.616, "c": 6.618}, "sites": [["Ce", "1a", 0, 0, 0], ["Ni", "1b", 0, 0, 0.5], ["Br", "6k", 0.318, 0, 0.2746]], "relaxed_in": "r²SCAN+U+rVV10 (U = 2.4 eV on Ni)", "starting_structure": "a calculated one from the Alexandria database"}, "values": {"electron_mass_mₑ": "over 50", "electron_masses_by_direction_mₑ": {"in the ab plane": "over 50", "along c": "over 50"}, "electron_density_of_states_mass_mₑ": 38, "effective_density_of_conduction_states_at_300_K_per_cm3": 5.8e+21, "distance_to_the_next_conduction_band_of_its_spin_eV": 0.0, "hole_mass_mₑ": 2.0, "hole_masses_by_direction_mₑ": {"in the ab plane": 2.0, "along c": 2.0}, "hole_density_of_states_mass_mₑ": 2.8, "effective_density_of_valence_states_at_300_K_per_cm3": 1.2e+20, "distance_to_the_next_valence_band_of_its_spin_eV": 0.02}, "ground_state": {"method": "r²SCAN+U+rVV10", "program": "dft", "energy_above_hull_meV_per_atom": 60, "magnetic_order": "antiferromagnetic"}, "notes_on_the_results": {"notes": ["Electrons: 930 mₑ in the ab plane and 1100 along c, with a harmonic mean of 970. Their density-of-states mass, with all bands and valleys, is 37.5 mₑ. Two bands of one spin meet at the edge, to within 5 meV.", "HSE06 puts a band edge in another valley, so the masses may differ from these.", "The gap of these bands, 1.14 eV, is well under HSE06's, 2.27, but HSE06 can overstate the gaps of such compounds, so either may be the nearer.", "The conduction band may be cerium's 4f, which r²SCAN misplaces.", "The magnetic cell is twice as large as the crystal's primitive cell. That folds the bands, so the next band can be the same one, brought from another wavevector.", "The remaining notes are on the crystal's structure and ground state.", "Its Ce comes out tetravalent, with no moment, which is doubtful in a compound without N, O, F or Cl: in our tests Ce was trivalent in all 30 such compounds that had a gap and a measured structure, though most of their formulas ask for that. So the real crystal, if it exists, may have moments on Ce, and then a narrower gap or none, whatever the method's usual error."]}, "run_times": {"this_property": ["r²SCAN+U+rVV10 single point with band energies, 7 runs (16 atoms, 96 k-points, spin-polarised): from 73 s (bands at 233 k-points) to 3.7 min (bands at 320 k-points) on 16 vCPUs, summing to 17 min.", "BoltzTraP2, band interpolation and Boltzmann transport (16 atoms, 40 bands, 562 irreducible k-points): 22 s on 4 vCPUs (Intel Xeon).", "Together these used 4.6 vCPU-hours."]}}